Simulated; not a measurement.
{"formula": "CaLa4Ag5", "space_group": "P4/mmm", "property": "electric field gradients and quadrupole couplings", "method": {"name": "r²SCAN", "program": "dft", "known_error": "In our tests on 74 crystals, 83 quadrupole couplings of various elements lay typically 10% from the measured ones, and within 25% four times in five, though small ones can be far off."}, "notes": ["The gradients are for atoms at rest. Vzz is the tensor's principal value of largest size. A coupling is the size of eQVzz/h, for the isotope's tabulated quadrupole moment Q (Stone, IAEA, INDC(NDS)-0833, 2021). A site's number counts its element's sites in the structure's order."], "caution": "Some of these results are doubtful; see the notes after them.", "structure": {"cell": {"a": 3.776, "c": 19.145}, "sites": [["Ca", "1a", 0, 0, 0], ["La", "2g", 0, 0, 0.196], ["La", "2g", 0, 0, 0.3992], ["Ag", "1d", 0.5, 0.5, 0.5], ["Ag", "2h", 0.5, 0.5, 0.0969], ["Ag", "2h", 0.5, 0.5, 0.2971]], "relaxed_in": "r²SCAN", "starting_structure": "a guess, made by putting other elements into a known structure and scaling its cell"}, "values": {"sites": {"Ca": {"Vzz_1e21_V_per_m2": 0.19, "asymmetry": 0.0, "isotope": "43Ca", "quadrupole_coupling_size_MHz": 0.192, "highest_NQR_line_MHz": 0.041}, "La1": {"Vzz_1e21_V_per_m2": -3.03, "asymmetry": 0.0, "Vzz_axis": "along c", "isotope": "139La", "quadrupole_coupling_size_MHz": 15.1, "highest_NQR_line_MHz": 3.23}, "La2": {"Vzz_1e21_V_per_m2": -1.61, "asymmetry": 0.0, "Vzz_axis": "along c", "isotope": "139La", "quadrupole_coupling_size_MHz": 8.01, "highest_NQR_line_MHz": 1.72}, "Ag1": {"Vzz_1e21_V_per_m2": 0.13, "asymmetry": 0.0}, "Ag2": {"Vzz_1e21_V_per_m2": 0.01}, "Ag3": {"Vzz_1e21_V_per_m2": -0.63, "asymmetry": 0.0}}}, "ground_state": {"method": "r²SCAN", "program": "dft", "energy_above_hull_meV_per_atom": 18, "magnetic_order": "none"}, "notes_on_the_results": {"notes": ["At Ca, Ag1, Ag2 and Ag3, a coarser mesh of k-points may change the gradient by up to a quarter, or by 0.04 × 10²¹ V/m² where it is small.", "At Ag2 the asymmetry comes out as 0.00. Only Vzz is given as a value, and it shows only that the gradient is near zero, since in a metal so small a one may be mostly the k-mesh's noise.", "The remaining notes are on the crystal's structure and ground state.", "The crystal's relaxation moved far from the starting structure."]}, "run_times": {"this_property": ["r²SCAN single point with electric field gradients, 2 runs (10 atoms): 23 s (676 k-points) and 36 s (1,350 k-points) on 16 vCPUs (Intel Xeon)."]}}